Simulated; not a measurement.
{"formula": "Er3ONS2", "space_group": "C2/m", "property": "relaxed structure and formation energy", "method": {"name": "r²SCAN", "program": "our DFT code", "known_error": "On compounds of trivalent lanthanides with 4f in the core in our tests, it missed measured volumes by 1.5% and five formation enthalpies by 0.1 eV per atom on average. Its competing phases and elements may have used any of our builds. Put on one zero, their energies agreed within 0.13 meV per atom in nine of ten, but about one magnetic run in fifty ended in another state."}, "notes": ["A learned potential took the relaxation's first steps, and DFT finished it. No distortion of lower symmetry was looked for, except any that an order of spins or orbitals brings, so the crystal may be unstable against one.", "The hull is built from a list of measured and predicted phases of these elements, in the same method. Most of those were relaxed by a learned potential and then loosely by DFT, which in a few left the potential's cell as it was.", "A label such as Er1 counts that element's sites, in the structure's order.", "Our list of phases has no other structure of this formula, so none was compared.", "Er is calculated as trivalent, with its 4f electrons held in the core, so their moment and levels are left out. Its PAW file is pslibrary's, regenerated with an added f projector that was set by agreement with VASP.", "Holding 4f in the core leaves false steps in formation energy from one lanthanide to the next. In our tests against measurement, and relative to La₂O₃, the sesquioxides in plain r²SCAN are bound too weakly by 0.4 eV for each Pr, 0.25 for Nd and 0.1 for Sm, and too strongly by up to 0.1 for Tb to Er and 0.2 for Tm. Gd's and Lu's, with 4f in the valence, are 0.15 and 0.2 too weak on that scale. The steps are smaller in alloys. The energy above the hull mostly cancels these steps. A frozen 4f shell overstates the lanthanides' contraction. In our r²SCAN tests against measured cells, insulators' volumes were typically 2% too large with Pr or Nd and 1 to 2% too small with Dy to Tm, against 0.5% too large with Y, La or Lu.", "The gap in r²SCAN is usually too narrow, but the 4f levels that are left out, above all Pr's and Tb's, can really lie inside a wide gap, and make the real one narrower still."], "structure": {"cell": {"a": 14.973, "b": 3.769, "c": 9.406, "beta": 99.73}, "sites": [["Er", "4i", 0.0534, 0, 0.2619], ["Er", "4i", 0.196, 0, 0.6723], ["Er", "4i", 0.3903, 0, 0.0565], ["O", "4i", 0.4594, 0, 0.8619], ["N", "4i", 0.0941, 0, 0.8051], ["S", "4i", 0.2157, 0, 0.1517], ["S", "4i", 0.3648, 0, 0.5303]], "relaxed_in": "r²SCAN", "before_relaxation": {"source": "a calculated one, made by putting other elements into a structure from the Materials Project or the Crystallography Open Database and relaxing it with the learned potential PET-OMat", "space_group": "C2/m", "cell": {"a": 15.083, "b": 3.79, "c": 9.444, "beta": 100}, "sites": [["Er", "4i", 0.0539, 0, 0.2625], ["Er", "4i", 0.1953, 0, 0.6722], ["Er", "4i", 0.3905, 0, 0.0571], ["O", "4i", 0.4591, 0, 0.8615], ["N", "4i", 0.0936, 0, 0.8044], ["S", "4i", 0.2162, 0, 0.1523], ["S", "4i", 0.3642, 0, 0.5303]]}}, "values": {"formation_energy_eV_per_atom": -2.738, "energy_above_hull_meV_per_atom": 7, "band_gap_eV": 2.62, "gap_is_direct": false, "least_direct_gap_eV": 2.74, "density_g_per_cm3": 7.57, "volume_Å3_per_atom": 18.68, "magnetic_order_without_4f_moments": "none", "dimensions_of_bonding": 3, "is_polar": false, "nearest_neighbours_Å": {"Er–N": 2.13, "Er–O": 2.21, "Er–S": 2.7}, "neighbours": {"Er1": "1 N at 2.19 Å, 2 O at 2.21 Å and 3 S (1 at 2.80 and 2 at 2.84 Å)", "Er2": "1 N at 2.13 Å and 5 S (2 at 2.70, 2 at 2.73 and 1 at 3.05 Å) [ErNS₅ octahedron, uneven bonds, angles 84 to 103°]", "Er3": "2 O at 2.25 Å, 2 N at 2.28 Å and 3 S (1 at 2.90 and 2 at 2.98 Å)", "O": "4 Er (2 at 2.21 and 2 at 2.25 Å)", "N": "4 Er (1 at 2.13, 1 at 2.19 and 2 at 2.28 Å)", "S1": "6 Er at 2.70 to 2.98 Å", "S2": "5 Er (2 at 2.73, 2 at 2.84 and 1 at 3.05 Å)"}, "shortest_distances_of_other_pairs_Å": {"Er–Er": 3.41}, "lowest_mixture_of_other_formulas": [{"formula": "Er4N2S3", "space_group": "C2/m", "share_of_atoms": 0.643, "formation_energy_eV_per_atom": -2.278, "structure_is_by_analogy": true}, {"formula": "Er2O2S", "space_group": "P-3m1", "share_of_atoms": 0.357, "formation_energy_eV_per_atom": -3.585, "structure_is_from": "the Materials Project"}], "energy_above_that_mixture_meV_per_atom": 7}, "notes_on_the_results": {"notes": ["Through its 2 O, 1 N and 3 S, Er1 shares edges with 9 Er, and corners with 4 Er (Er–N/S–Er 128 to 176°). Through its 1 N and 5 S, Er2 shares edges with 10 Er, and corners with 5 Er (Er–N/S–Er 128 to 175°). Through its 2 O, 2 N and 3 S, Er3 shares edges with 12 Er, and corners with 3 Er.", "The formation energy is relative to hcp Er (taken without spin, though weak 5d moments would lower that metal by about 20 meV per atom in r²SCAN with 4f frozen), O₂ molecules, N₂ molecules and orthorhombic S₈.", "No moments survive from a start with parallel spins.", "The band gap is indirect, from the zone-boundary point k = (0, 0, 0.5) to the zone-boundary point k = (1, 0, 0). The least direct gap lies at a point near k = (0.12, 0, −0.2). Here k is in the reciprocal axes of the conventional cell."]}, "run_times": {"relaxation_and_ground_state": ["The learned potential PET-OMat, first guess at the structure, which DFT may not use (14 atoms): 11 s on 4 vCPUs (Intel Xeon).", "Our DFT code, r²SCAN single point, 2 runs (14 atoms): 11 s (36 k-points, spin-polarised) and 20 s (144 k-points) on 4 vCPUs (Intel Xeon).", "Our DFT code, r²SCAN relaxation (14 atoms, 36 k-points, 6 steps): 15 s on 16 vCPUs (Intel Xeon).", "Our DFT code, r²SCAN single point with band energies (14 atoms, 36 k-points, bands at 89 k-points): 17 s on 16 vCPUs (Intel Xeon).", "Our DFT code, r²SCAN single point with band energies, 3 runs (14 atoms, 36 k-points): from 9 s (bands at 11 k-points) to 15 s (bands at 27 k-points) on 4 vCPUs (Intel Xeon), summing to 37 s.", "Together these used 14 vCPU-minutes."]}}